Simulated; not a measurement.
{"formula": "La2Rh5Zn2Bi", "space_group": "P4/mbm", "property": "relaxed structure and formation energy", "method": {"name": "r²SCAN", "program": "our DFT code", "known_error": "On alloys and other crystals with few anions or none in our tests, it missed measured formation enthalpies by 0.05 eV per atom and volumes by 1.5% on average. Its competing phases and elements may have used any of our builds. Put on one zero, their energies agreed within 0.13 meV per atom in nine of ten, but about one magnetic run in fifty ended in another state."}, "notes": ["A learned potential took the relaxation's first steps, and DFT finished it. No distortion of lower symmetry was looked for, except any that an order of spins or orbitals brings, so the crystal may be unstable against one.", "The values with spin–orbit coupling rest on a further run, with no atom moved. All the others leave it out. In our tests on six compounds, our DFT code and VASP differed by 0.01 eV per atom on average in the coupling's effect on the formation energy.", "The hull is built from a list of measured and predicted phases of these elements, in the same method. Most of those were relaxed by a learned potential and then loosely by DFT, which in a few left the potential's cell as it was.", "In our tests the cohesive energies of 22 transition metals missed by 0.4 eV per atom on average, and a compound carries its elements' errors in proportion.", "Without spin–orbit coupling, which lowers free atoms of Tl, Pb, Bi and Po, the cohesive energy is too high.", "The states at the Fermi level are averaged over about 0.1 eV.", "A label such as Rh1 counts that element's sites, in the structure's order.", "Our list of phases has no other structure of this formula, so none was compared."], "values": {"formation_energy_eV_per_atom": -0.605, "energy_above_hull_meV_per_atom": 58, "cohesive_energy_eV_per_atom": 4.63, "band_gap_eV": 0.0, "states_at_fermi_level_per_eV_per_atom": 0.37, "unenhanced_sommerfeld_coefficient_mJ_per_K2_per_mol_of_atoms": 0.87, "density_g_per_cm3": 10.33, "volume_Å3_per_atom": 18.2, "magnetic_order": "none", "formation_energy_with_spin_orbit_eV_per_atom": -0.588, "band_gap_with_spin_orbit_eV": 0.0, "states_at_fermi_level_with_spin_orbit_per_eV_per_atom": 0.38, "dimensions_of_bonding": 3, "is_polar": false, "nearest_neighbours_Å": {"Rh–Zn": 2.5, "La–Zn": 2.84, "Rh–Bi": 2.9}, "neighbours": {"La": "3 Zn (1 at 2.84 and 2 at 2.98 Å), 10 Rh (2 at 3.10, 4 at 3.15 and 4 at 3.25 Å), 2 Bi at 3.63 Å and 2 La at 3.74 Å", "Rh1": "4 Zn at 2.50 Å, 4 Rh at 2.90 Å and 4 La at 3.10 Å", "Rh2": "2 Zn at 2.54 Å (95° apart), 4 Rh (1 at 2.90, 1 at 3.02 and 2 at 3.14 Å), 2 Bi at 2.90 Å and 4 La (2 at 3.15 and 2 at 3.25 Å)", "Zn": "6 Rh (2 at 2.50 and 4 at 2.54 Å) and 3 La (1 at 2.84 and 2 at 2.98 Å)", "Bi": "8 Rh at 2.90 Å and 4 La at 3.63 Å"}, "shortest_distances_of_other_pairs_Å": {"Zn–Zn": 3.32, "Bi–Bi": 3.74, "Zn–Bi": 3.94}, "lowest_mixture_of_other_formulas": [{"formula": "RhZn", "space_group": "Pm-3m", "share_of_atoms": 0.4, "formation_energy_eV_per_atom": -0.436, "structure_is_from": "the Materials Project"}, {"formula": "LaRh2", "space_group": "Fd-3m", "share_of_atoms": 0.3, "formation_energy_eV_per_atom": -0.731, "structure_is_from": "the Materials Project"}, {"formula": "La2Rh3Bi2", "space_group": "I2_13", "share_of_atoms": 0.233, "formation_energy_eV_per_atom": -0.778, "structure_is_from": "Alexandria"}, {"formula": "LaBi", "space_group": "Fm-3m", "share_of_atoms": 0.067, "formation_energy_eV_per_atom": -1.312, "structure_is_from": "the Materials Project"}], "energy_above_that_mixture_meV_per_atom": 58}, "structure": {"cell": {"a": 9.86, "c": 3.744}, "sites": [["La", "4g", 0.1772, 0.6772, 0], ["Rh", "2c", 0, 0.5, 0.5], ["Rh", "8j", 0.0691, 0.2143, 0.5], ["Zn", "4g", 0.381, 0.881, 0], ["Bi", "2a", 0, 0, 0]], "relaxed_in": "r²SCAN", "before_relaxation": {"source": "a calculated one from the Alexandria database", "space_group": "P4/mbm", "cell": {"a": 9.924, "c": 3.777}, "sites": [["La", "4g", 0.1764, 0.6764, 0], ["Rh", "2c", 0, 0.5, 0.5], ["Rh", "8j", 0.069, 0.2132, 0.5], ["Zn", "4g", 0.3798, 0.8798, 0], ["Bi", "2a", 0, 0, 0]]}}, "notes_on_the_results": {"notes": ["The formation energy is relative to double hcp La, fcc Rh, hcp Zn and rhombohedral Bi.", "No lower state came from starting with parallel spins."]}, "run_times": {"relaxation_and_ground_state": ["The learned potential PET-MAD, first guess at the structure, which DFT may not use (20 atoms): 10 s on 4 vCPUs (Intel Xeon).", "Our DFT code, r²SCAN single point, 4 runs (20 atoms): from 22 s (90 k-points, light settings) to 48 s (90 k-points, spin-polarised, light settings) on 4 vCPUs (Intel Xeon), summing to 2.2 min.", "Our DFT code, r²SCAN single point (20 atoms, 252 k-points): 17 s on 16 vCPUs (Intel Xeon).", "Our DFT code, r²SCAN relaxation (20 atoms, 108 k-points, 5 steps): 17 s on 16 vCPUs (Intel Xeon).", "Our DFT code, r²SCAN single point with band energies (20 atoms, 112 k-points, bands at 90 k-points): 34 s on 16 vCPUs (Intel Xeon).", "Our DFT code, r²SCAN single point with density of states (20 atoms, 72 k-points, 576-point k-mesh for the density of states): 24 s on 16 vCPUs (Intel Xeon).", "Our DFT code, r²SCAN+SOC single point with density of states (20 atoms, 72 k-points, 576-point k-mesh for the density of states): 2.0 min on 16 vCPUs (Intel Xeon).", "Together these used 67 vCPU-minutes."]}}